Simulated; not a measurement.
{"formula": "CdTiO3", "space_group": "Pnma", "property": "relaxed structure and formation energy", "method": {"name": "r²SCAN", "program": "dft", "known_error": "On oxides and halides in our tests, it missed measured formation enthalpies by 0.07 eV per atom and volumes by 1% on average. Its competing phases and elements may have used any of our builds. Put on one zero, their energies agreed within 0.13 meV per atom in nine of ten, but about one magnetic run in fifty ended in another state."}, "notes": ["A learned potential took the relaxation's first steps, and DFT finished it. No distortion of lower symmetry was looked for, except any that an order of spins or orbitals brings, so the crystal may be unstable against one.", "The hull is built from a list of measured and predicted phases of these elements, in the same method. Most of those were relaxed by a learned potential and then loosely by DFT, which in a few left the potential's cell as it was.", "In our tests the cohesive energies of 22 transition metals missed by 0.4 eV per atom on average, and a compound carries its elements' errors in proportion.", "A label such as O1 counts that element's sites, in the structure's order.", "The formation energy is relative to hcp Cd, ω-Ti (lower in r²SCAN than its usual form) and O₂ molecules.", "A real form can lie above another if it is made at high pressure or temperature. DFT can also misrank two forms, as r²SCAN puts rutile above anatase, and hcp Co above bcc.", "The gap in r²SCAN is typically 20 to 30% too narrow, by our tests."], "values": {"formation_energy_eV_per_atom": -2.52, "energy_above_hull_meV_per_atom": 27, "cohesive_energy_eV_per_atom": 5.38, "band_gap_eV": 2.61, "gap_is_direct": true, "least_direct_gap_eV": 2.61, "density_g_per_cm3": 6.3, "volume_Å3_per_atom": 10.98, "magnetic_order": "none", "dimensions_of_bonding": 3, "is_polar": false, "nearest_neighbours_Å": {"Ti–O": 1.96, "Cd–O": 2.25}, "neighbours": {"Cd": "8 O at 2.25 to 2.68 Å [2 more O at 3.11 to 3.13 Å]", "Ti": "6 O (2 at 1.96 and 4 at 1.97 Å) [TiO₆ octahedron]", "O1": "2 Ti at 1.97 Å (150° apart) and 2 Cd at 2.25 and 2.40 Å", "O2": "2 Ti at 1.96 and 1.97 Å (150° apart) and 3 Cd (1 at 2.27, 1 at 2.58 and 1 at 2.68 Å)"}, "shortest_distances_of_other_pairs_Å": {"Cd–Ti": 3.14, "Cd–Cd": 3.73, "Ti–Ti": 3.8}, "lowest_mixture_of_other_formulas": [{"formula": "Cd2Ti3O8", "space_group": "C2/m", "share_of_atoms": 0.867, "formation_energy_eV_per_atom": -2.715, "structure_is_from": "Alexandria"}, {"formula": "CdO", "space_group": "Fm-3m", "share_of_atoms": 0.133, "formation_energy_eV_per_atom": -1.257, "structure_is_from": "the Materials Project"}], "energy_above_that_mixture_meV_per_atom": 1}, "measured": ["Measured: band gap 2.8 eV (powder, diffuse reflectance).", "Measured: density 6.5 g/cm³ (orthorhombic, 298 K).", "Measured on CdTiO3 (hexagonal, R-3): formation enthalpy -1186.6 kJ/mol (298 K).", "Measured on CdTiO3 (phase not stated): formation enthalpy -1231.8 kJ/mol, or -2.5535 eV/atom (298 K).", "Measured on CdTiO3 (phase not stated): formation enthalpy -1231 kJ/mol (298 K).", "Measured on TiCdO3 (Pna21): volume 11.03 Å³/atom (diffraction)."], "structure": {"cell": {"a": 5.426, "b": 7.623, "c": 5.307}, "sites": [["Cd", "4c", 0.0405, 0.25, 0.4908], ["Ti", "4a", 0, 0, 0], ["O", "4c", 0.4713, 0.25, 0.5912], ["O", "8d", 0.2035, 0.5477, 0.7009]], "relaxed_in": "r²SCAN", "before_relaxation": {"source": "a calculated one from the Materials Project", "space_group": "Pnma", "cell": {"a": 5.487, "b": 7.718, "c": 5.37}, "sites": [["Cd", "4c", 0.039, 0.25, 0.4914], ["Ti", "4a", 0, 0, 0], ["O", "4c", 0.472, 0.25, 0.5894], ["O", "8d", 0.2038, 0.5467, 0.7011]]}}, "notes_on_the_results": {"notes": ["Through its 8 O, Cd shares faces with 2 Ti, edges with 4 Cd and 4 Ti, and corners with 6 Cd and 2 Ti. Through its 6 O, Ti shares faces with 2 Cd, edges with 4 Cd, and corners with 2 Cd and 6 Ti (Ti–O–Ti 150°).", "The crystal lies 27 meV per atom above another structure of this formula, one from the Materials Project in space group R-3. That structure has a formation energy of −2.547 eV per atom and 11.8 Å³ per atom, and is listed with 10 atoms in its primitive cell. On its own mesh of k-points, that structure's gap is 3.5 eV in r²SCAN. The Materials Project or the COD lists a sample in that space group.", "The relaxed crystal is itself among the listed phases, one from the Materials Project, and the Materials Project or the COD lists a sample in its space group.", "No moments survive from a start with parallel spins.", "The band gap is direct, at Γ."]}, "run_times": {"relaxation_and_ground_state": ["The learned potential PET-MAD, first guess at the structure, which DFT may not use (20 atoms): 16 s on 4 vCPUs (AMD EPYC).", "r²SCAN single point, 2 runs (20 atoms): 14 s (36 k-points, spin-polarised) and 25 s (200 k-points) on 4 vCPUs (AMD EPYC).", "r²SCAN relaxation (20 atoms, 36 k-points, 5 steps): 13 s on 4 vCPUs (AMD EPYC).", "r²SCAN single point with band energies (20 atoms, 36 k-points, bands at 72 k-points): 7 s on 16 vCPUs (AMD EPYC).", "r²SCAN single point with band energies (20 atoms, 36 k-points, bands at 28 k-points): 14 s on 4 vCPUs (AMD EPYC).", "Together these used 7.3 vCPU-minutes."]}}